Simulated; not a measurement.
{"formula": "Sr6SeS5", "space_group": "C2/m", "property": "band gap under pressure", "method": {"name": "r²SCAN+rVV10, from cells of slightly less and more volume with the shape and atoms relaxed, at 0 K", "program": "dft", "known_error": "In our tests of r²SCAN on nine mostly stiff crystals without moments, the gap's dE/d ln V was on average 1.0 eV from the measured one and its dE/dP 7 meV per GPa, though a soft crystal's error per GPa can be many times that."}, "notes": ["The remaining notes are on the crystal's structure and ground state.", "The gap in r²SCAN+rVV10 is typically 20 to 30% too narrow, by our tests."], "structure": {"cell": {"a": 7.416, "b": 12.844, "c": 7.414, "beta": 109.48}, "sites": [["Sr", "4i", 0.2543, 0, 0.7466], ["Sr", "8j", 0.2464, 0.3306, 0.7477], ["Se", "2a", 0, 0, 0], ["S", "2d", 0, 0.5, 0.5], ["S", "4g", 0, 0.3333, 0], ["S", "4h", 0, 0.1659, 0.5]], "relaxed_in": "r²SCAN+rVV10", "starting_structure": "a calculated one from the Alexandria database"}, "values": {"gap_slope_with_pressure_meV_per_GPa": -38.9, "gap_slope_with_log_volume_eV": 2.06, "least_direct_gap_slope_with_log_volume_eV": 1.62, "hydrostatic_bulk_modulus_GPa": 52.9}, "ground_state": {"method": "r²SCAN+rVV10", "program": "dft", "energy_above_hull_meV_per_atom": 4, "band_gap_eV": 2.78, "magnetic_order": "none"}, "notes_on_the_results": {"notes": ["With 2% less and more volume (steps of 0.02 in ln V), and the shape and atoms relaxed, the pressure changes by +1.10 and −1.01 GPa, which is a bulk modulus of 52.9 GPa. Each 1% of volume changes a by 0.33%, b by 0.34% and c by 0.33%, and the angles too.", "The r²SCAN+rVV10 gap changes by −43 meV when squeezed and by +40 meV when stretched, so dE/d ln V is 2.06 eV and dE/dP is −38.9 meV per GPa.", "The least direct gap changes by −34 meV when squeezed and by +31 meV when stretched, so its dE/d ln V is 1.62 eV and its dE/dP is −30.5 meV per GPa."]}, "run_times": {"this_property": ["r²SCAN+rVV10 relaxation in a fixed cell, 7 runs (12 atoms, 5×5×5 k-mesh): from 9 s (1 step) to 19 s (2 steps) on 16 vCPUs (AMD EPYC), summing to 96 s.", "r²SCAN+rVV10 single point with band energies, 3 runs (12 atoms, 3×3×3 k-mesh, bands at 26 k-points): 15 to 21 s each on 4 vCPUs (AMD EPYC), summing to 56 s.", "Together these used 29 vCPU-minutes."]}}